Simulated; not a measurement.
{"formula": "ThRhSn", "space_group": "P-62m", "property": "surface energy and work function", "of": {"face": "(1 1 -2 1)", "terminations": ["2 Rh, with 2 Th at 0.24 Å beneath it as cut", "RhSn, with Th at 0.48 Å beneath it as cut"]}, "method": {"name": "r²SCAN on a slab", "program": "dft", "known_error": "In our r²SCAN tests, work functions were 0.2 eV too low on average and up to 0.7 (37 faces of 16 crystals), and five elements' mean surface energies within 21% of measurement; compounds' are untested."}, "notes": ["The surface stress is rough: in our test on one face of a metal, it went from 0.8 to 1.9 N/m with the mesh and the thickness.", "The cut breaks 12.3 Th–Sn (3.27 to 3.41 Å), 9.6 Th–Rh (3.07 to 3.12 Å), 6.8 Rh–Sn (2.79 to 2.89 Å), 5.5 Th–Th (3.94 Å) and 2.7 Sn–Sn (3.26 Å) bonds per nm², for the two new faces together.", "The slab's two sides differ, so its energy and stress are their means, and any pair of numbers is in the order of the terminations.", "The slab is bare and stoichiometric. A learned potential (PET-OMat) chose its cut and starting positions, from which r²SCAN relaxed it, with its middle held. A reconstruction may have been missed, and no other thickness was tried.", "The values leave out spin–orbit coupling."], "structure": {"cell": {"a": 7.548, "c": 4.117}, "sites": [["Th", "3f", 0.4134, 0, 0], ["Rh", "1a", 0, 0, 0], ["Rh", "2d", "1/3", "2/3", 0.5], ["Sn", "3g", 0.7507, 0, 0.5]], "relaxed_in": "r²SCAN", "starting_structure": "a calculated one from the Materials Project", "slab": {"atoms": 36, "thickness_A": 11.1, "surface_cell": {"a": 8.6, "b": 8.6, "gamma": 99.0}}}, "values": {"mean_surface_energy_J_per_m2": 1.2, "work_function_eV": [3.37, 3.97], "mean_tensile_surface_stress_averaged_over_directions_N_per_m": 1.8, "outer_atoms_move_out_from_slab_middle_A": [{"Rh": -0.39}, {"Sn": 0.09, "Rh": -0.27}]}, "ground_state": {"method": "r²SCAN", "program": "dft", "energy_above_hull_meV_per_atom": 0, "magnetic_order": "none"}, "run_times": {"this_property": ["The learned potential PET-OMat, first guess at the structure, which DFT may not use (9 atoms): 14 s on 4 vCPUs (AMD EPYC).", "The learned potential PET-OMat, screening and relaxations of candidate slabs, 3 runs (at most 112 atoms): from 24 s (1 face) to 2.1 min (10 faces) on 16 vCPUs, summing to 3.1 min.", "r²SCAN relaxation in a fixed cell, 4 runs (cell with vacuum): from 17 s (27 atoms, 25 k-points, 5 steps) to 87 s (36 atoms, 25 k-points, 5 steps) on 16 vCPUs, summing to 3.2 min.", "r²SCAN single point, 5 runs: from 25 s (18 atoms, 112 k-points, cell with vacuum) to 2.1 min (36 atoms, 56 k-points, cell with vacuum) on 16 vCPUs, summing to 5.5 min.", "r²SCAN single point, 3 runs (9 atoms): from 54 s (1,024 k-points) to 3.1 min (1,176 k-points) on 4 vCPUs (Intel Xeon), summing to 7.1 min.", "Together these used 3.6 vCPU-hours.", "These runs were for 4 cuts of its faces together."]}}